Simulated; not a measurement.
{"formula": "Cu3AuS2", "space_group": "P1", "property": "Seebeck coefficient against doping and temperature", "of": {"carriers": "electrons"}, "method": {"name": "Boltzmann equation at a constant relaxation time, on r²SCAN's bands with spin–orbit coupling", "program": "The DFT code and BoltzTraP2 26.3.1", "known_error": "In our tests on 18 doped crystals with gaps under 1 eV in r²SCAN, it missed 76 measured coefficients by 24 μV/K in the median, and nine in ten by under 100."}, "notes": ["BoltzTraP2 interpolated the bands from 713 k-points that symmetry leaves distinct, and misses further points near the edges by about 1 meV.", "The undoped values hang on the gap, and the coefficient above all on the assumption that electrons and holes have the same relaxation time. At 300 K they hold only for a perfect crystal, since a real one's defects can outnumber so few carriers.", "Each mass is that of one parabolic band with as many electrons and the same conductivity or Seebeck coefficient. Those are of the electrons alone, and count the undoped crystal's own among them.", "The values without an axis are for grains of all orientations side by side. In so low a symmetry the axes are the conductivity's principal ones, which are found anew at each doping and temperature.", "While one sign of carrier conducts, the coefficient depends on how the relaxation time changes with energy, and not on its length. The second set of values has scattering in proportion to the density of states, which in doped crystals missed measurements by more, nearly always falling short, and sometimes had the wrong sign.", "Doping only moves the Fermi level in the static crystal's bands, which is crude at 10²¹ per cm³. Phonon drag and polarons are left out, and whether the crystal can be so doped or so heated isn't calculated.", "The remaining notes are on the crystal's structure and ground state.", "r²SCAN puts Cu's and Ag's filled d levels too high, so such a compound's gap is typically 0.6 to 1.1 eV too narrow, and can close."], "caution": "Some of these results are doubtful; see the notes after them.", "values": {"net_doping_per_cm3": [1e+18, 1e+19, 1e+20, 1e+21], "seebeck_coefficient_microvolt_per_K": {"300 K": [-447, -253, -104, -27], "600 K": [-455, -354, -176, -54], "900 K": [-180, -343, -224, -79]}, "seebeck_coefficient_with_scattering_by_density_of_states_microvolt_per_K": {"300 K": [-396, -203, -53, -9], "600 K": [-397, -287, -117, -21], "900 K": [-164, -285, -163, -37]}, "seebeck_coefficient_by_axis_microvolt_per_K": {"best conducting": {"300 K": [-440, -246, -100, -28], "600 K": [-505, -348, -175, -57], "900 K": [-134, -376, -227, -84]}, "second": {"300 K": [-448, -254, -98, -27], "600 K": [-400, -346, -163, -55], "900 K": [-273, -299, -209, -81]}, "third": {"300 K": [-493, -300, -140, -22], "600 K": [-427, -402, -211, -42], "900 K": [-96, -342, -252, -59]}}, "conductivity_over_relaxation_time_1e18_per_ohm_m_s": {"300 K": [0.063, 0.63, 6.3, 54], "600 K": [0.075, 0.62, 6.1, 53], "900 K": [0.38, 0.72, 5.9, 52]}, "conductivity_over_relaxation_time_by_axis_1e18_per_ohm_m_s": {"best conducting": {"300 K": [0.1, 1.0, 9.6, 84], "600 K": [0.11, 0.96, 9.3, 83], "900 K": [0.53, 1.1, 9.0, 82]}, "second": {"300 K": [0.072, 0.72, 7.0, 49], "600 K": [0.088, 0.7, 6.6, 49], "900 K": [0.42, 0.79, 6.1, 48]}, "third": {"300 K": [0.014, 0.15, 2.1, 27], "600 K": [0.026, 0.21, 2.5, 26], "900 K": [0.18, 0.31, 2.7, 25]}}, "undoped_seebeck_coefficient_microvolt_per_K": {"300 K": -128, "600 K": -122, "900 K": -133}, "undoped_seebeck_coefficient_with_scattering_by_density_of_states_microvolt_per_K": {"300 K": -144, "600 K": -112, "900 K": -128}, "undoped_seebeck_coefficient_by_axis_microvolt_per_K": {"best conducting": {"300 K": 152, "600 K": 37, "900 K": -55}, "second": {"300 K": -638, "600 K": -391, "900 K": -278}, "third": {"300 K": 272, "600 K": 23, "900 K": -43}}, "undoped_conductivity_over_relaxation_time_1e18_per_ohm_m_s": {"300 K": 0.00011, "600 K": 0.038, "900 K": 0.36}, "undoped_conductivity_over_relaxation_time_by_axis_1e18_per_ohm_m_s": {"best conducting": {"300 K": 0.00016, "600 K": 0.056, "900 K": 0.51}, "second": {"300 K": 0.00012, "600 K": 0.042, "900 K": 0.39}, "third": {"300 K": 4.2e-05, "600 K": 0.017, "900 K": 0.18}}, "undoped_carriers_of_each_sign_per_cm3": {"300 K": 970000000000000.0, "600 K": 3.7e+17, "900 K": 3.8e+18}, "fermi_level_above_the_conduction_band_bottom_eV": {"300 K": [-0.07, 0.0, 0.1, 0.41], "600 K": [-0.19, -0.07, 0.08, 0.4], "900 K": [-0.23, -0.16, 0.04, 0.39]}, "conductivity_mass_in_electron_masses": {"300 K": [0.45, 0.44, 0.45, 0.53], "600 K": [0.45, 0.45, 0.46, 0.53], "900 K": [0.47, 0.47, 0.48, 0.55]}, "seebeck_mass_in_electron_masses": {"300 K": [0.7, 0.7, 0.81, 0.9], "600 K": [0.78, 0.79, 0.83, 0.91], "900 K": [0.83, 0.83, 0.85, 0.91]}, "highest_power_factor_over_relaxation_time_1e10_W_per_m_K2_s": {"300 K": 6.9, "600 K": 20, "900 K": 37}, "doping_at_that_power_factor_per_cm3": {"300 K": 1e+20, "600 K": 2e+20, "900 K": 4e+20}, "seebeck_coefficient_at_that_power_factor_microvolt_per_K": {"300 K": -89, "600 K": -124, "900 K": -133}, "with_a_coefficient_of_at_least_100_microvolt_per_K": {"highest_power_factor_over_relaxation_time_1e10_W_per_m_K2_s": {"300 K": 6.8}, "doping_at_that_power_factor_per_cm3": {"300 K": 1e+20}, "seebeck_coefficient_at_that_power_factor_microvolt_per_K": {"300 K": -100}}, "gap_of_these_bands_eV": 0.5}, "structure": {"cell": {"a": 4.015, "b": 4.547, "c": 5.902, "alpha": 86.36, "beta": 88.67, "gamma": 77.95}, "sites": [["Cu", "1a", 0, 0, 0], ["Cu", "1a", 0.2867, 0.4772, 0.5858], ["Cu", "1a", 0.5649, 0.4271, 0.1937], ["Au", "1a", 0.7389, 0.9255, 0.5813], ["S", "1a", 0.4462, 0.1893, 0.8871], ["S", "1a", 0.992, 0.6392, 0.2781]], "relaxed_in": "r²SCAN", "starting_structure": "a calculated one from the Alexandria database"}, "ground_state": {"method": "r²SCAN", "program": "dft", "energy_above_hull_meV_per_atom": 48, "magnetic_order": "none"}, "notes_on_the_results": {"notes": ["The undoped crystal's own electrons and holes change the coefficient by 10 μV/K or more up to 10¹⁸ per cm³ at 600 K and up to 10¹⁹ at 900 K, and the second set's often at heavier doping and lower temperature too. Those values hang on the gap, and on giving electrons and holes the same relaxation time. r²SCAN usually makes a gap too narrow. HSE06 gives these bands a gap of 1.12 eV.", "The bands have a gap of 0.50 eV, against a gap of 0.56 eV without spin–orbit coupling.", "Within 0.3 eV of their bottom, the conduction bands have minima at the zone-boundary point k = (0.5, 0.5, 0) (one valley), at a point near k = (0.03, 0, 0.08) (2 valleys, in one spin–orbit branch, 0.08 eV higher) and at Γ (one valley, in one spin–orbit branch, 0.11 eV higher). Here k is in the reciprocal axes of the conventional cell. Valleys with a barrier of under 15 meV between them count as one. Where the coupling parts the spins, a valley that is named for a point may lie beside it.", "The highest power factor is sought among the dopings of 10¹⁷ to 10²¹ per cm³ that give the coefficient the carriers' own sign, and leave the Fermi level within 0.5 eV of the gap. At 300 K its coefficient is under 100 μV/K in size, so the carriers' own conduction of heat would leave a poor thermoelectric."]}, "run_times": {"this_property": ["r²SCAN+SOC single point with band energies, 3 runs (6 atoms, 168 k-points): from 38 s (bands at 181 k-points) to 59 s (bands at 267 k-points) on 16 vCPUs (Intel Xeon), summing to 2.4 min.", "BoltzTraP2, band interpolation and Boltzmann transport (6 atoms, 14 bands, 713 irreducible k-points): 28 s on 4 vCPUs (AMD EPYC).", "BoltzTraP2, band interpolation and search for valleys (6 atoms, 14 bands, 713 irreducible k-points): 13 s on 4 vCPUs (AMD EPYC).", "Together these used 42 vCPU-minutes."]}}